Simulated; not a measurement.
{"formula": "Ce4N2Te3", "space_group": "Pnma", "property": "a calculation that gave no result", "of": {"calculation": "relaxation and ground state"}, "method": {"name": "r²SCAN+rVV10", "program": "dft"}, "structure": {"cell": {"a": 7.422, "b": 11.717, "c": 11.529}, "sites": [["Ce", "4c", 0.0859, 0.25, 0.1582], ["Ce", "4c", 0.2244, 0.25, 0.5295], ["Ce", "8d", 0.1491, 0.0502, 0.8919], ["N", "8d", 0.0548, 0.6217, 0.9669], ["Te", "4c", 0.4186, 0.25, 0.7708], ["Te", "8d", 0.0699, 0.578, 0.6367]], "relaxed_in": null, "starting_structure": "a calculated one from the Materials Project"}, "notes_on_the_results": {"notes": ["It was stopped before it finished."]}, "run_times": {"relaxation_and_ground_state": ["The learned potential PET-MAD, first guess at the structure, which DFT may not use (36 atoms): 11 s on 4 vCPUs (Intel Xeon).", "r²SCAN+rVV10 single point, 61 runs (36 atoms, spin-polarised): from 6.7 min to 87 min (both of those: 24 k-points, light settings) on 16 vCPUs, summing to 42 h.", "r²SCAN+rVV10 single point, 5 runs (spin-polarised): from 35 min (36 atoms, 24 k-points, light settings) to 82 min (36 atoms, 54 k-points) on 32 vCPUs, summing to 5.2 h.", "r²SCAN+rVV10 relaxation, with its SCF unconverged, 2 runs (36 atoms, spin-polarised): 5.2 min (12 k-points) and 16 min (54 k-points) on 16 vCPUs (AMD EPYC).", "r²SCAN+rVV10 relaxation, 2 runs (36 atoms, spin-polarised): 40 min (54 k-points, 7 steps) and 67 min (12 k-points, 5 steps) on 16 vCPUs (AMD EPYC).", "r²SCAN+rVV10 single point, with its SCF unconverged, 20 runs (spin-polarised): from 6.9 min to 32 min (both of those: 36 atoms, 24 k-points, light settings) on 16 vCPUs (AMD EPYC), summing to 4.7 h.", "r²SCAN+rVV10 single point, 24 runs (36 atoms, 24 k-points, light settings): from 16 s to 2.7 min (spin-polarised) on 16 vCPUs (AMD EPYC), summing to 45 min.", "Together these used 963 vCPU-hours."]}}